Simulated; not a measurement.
{"subject": "Diffusion of one Y adatom on monolayer WSe₂", "series": ["Adatoms on monolayer WSe₂, in which the adatom changes", "Y adatoms on free-standing monolayers, in which the monolayer changes"], "substrate": "The cell has W₁₆Se₃₂ and one adatom, in 13.20 × 13.20 Å at 60°, and is 18.8 Å high. The sheet is free-standing, with no atom held, and its unstrained r²SCAN+rVV10 lattice constant is 3.299 Å. The clean slab was relaxed in each semilocal method, also from one random shake, which found nothing lower by over 0.02 eV.", "method": {"r²SCAN+rVV10": "Plane-wave PAW in the DFT code, with a cutoff of 450 eV (the middle of a smooth one), 2 × 2 k-points centred on Γ, Gaussian smearing of 0.01 eV extrapolated to zero, and a dipole correction. Spin is collinear, with a free moment. Each site and saddle is converged to 0.03 eV/Å on DFT's own forces, and each saddle's DFT curvature along its path is negative or nearly zero, unless a doubt says otherwise. Forces had an SCF tolerance of 1e-6 eV an atom, which is looser than the default. Each energy had the default, and the program's search for lower electronic states.", "rev-vdW-DF2": "Converged in the same way at its own lattice constant (+0.2%), with a cutoff of 420 eV. Its points began at r²SCAN+rVV10's, and it had no search of its own for other sites or paths.", "PBEsol": "Converged in the same way at its own lattice constant (-0.9%), with a cutoff of 420 eV. Its points began at r²SCAN+rVV10's, and it had no search of its own for other sites or paths.", "HSE06+D3(BJ)": "Single points on r²SCAN+rVV10's structures, at 420 eV, with the search for lower electronic states. D3 has its published weights, under which its coefficients can jump along a path, so the barriers are HSE06's without it. Only each route's highest saddle was repeated.", "search": "The learned potential PET-MAD-S v1.6.0, corrected to this case's 37 r²SCAN+rVV10 points, proposed the structures. From 6 unlike places it found 3 sites and traced 3 paths between sites. Exchange with the surface's atoms isn't covered. Every energy here is DFT's, but which sites a saddle joins, and the stability of each point in other directions, rest on that corrected potential.", "left_out": "The energies have no zero-point or thermal part, and no spin–orbit coupling. The cell is neutral, and the surface has no defects but those named."}, "known_errors": ["Against 87 measured barriers on flat faces, mostly of metals, r²SCAN+rVV10's median error is 26% (0.08 eV), more often too high than too low, which misses our mark of 20%. Between cases that share an adatom or a substrate and differ by over 0.1 eV, it has the right order in 169 of 186 pairs, with a mean error of 47% of the mean difference. The measurements have errors too, and those of different laboratories sometimes differ severalfold. Only 9 of them aren't on metals (Ge(001), Si(001), TiO2(110), graphene), and there the median error is 31% (0.09 eV), or 26% in PBEsol.", "Against 26 measured adsorption energies of metal atoms, nearly all on metals, r²SCAN+rVV10's median error is 26% (0.53 eV; always guessing the measured median gives 15%), and it binds too strongly in 21. That misses our mark of 10%.", "A harder search from other starts, begun on another potential, was made for 10 random cases of this sort. It changed 1 of 8 barriers by over 0.03 eV (+0.03 eV), and 1 more had a value in only one of the searches. Rearranged structures are only met by chance, and it met one over 0.1 eV below the usual search's lowest in none of those cases. In one its lowest site was 0.4 eV (15%) higher.", "In 5 random cases on sheets, a wider cell changed barriers by a mean of 0.01 eV (2% of their mean size) and at most 0.02 eV, and adsorption energies by a mean of 0.03 eV (1% of their mean size) and at most 0.08 eV. In 1 case the larger cell gave no barrier."], "meanings": "An adsorption energy is from the clean slab and the free atom, and is negative where the atom binds. A barrier for hopping is the highest saddle on the lowest route that was found from the adatom's lowest site to a copy of it, less that site's energy. A structure counts as rearranged, and not as a site, if an atom of the slab has left its place, or if the adatom lies over 2 Å below where it would touch the slab from above (by covalent radii).", "doubts": ["Some of these results are doubtful; see the notes after them."], "energies_eV": {"barrier for hopping, in the easiest direction": {"r²SCAN+rVV10": 0.515, "HSE06": 0.534}, "adsorption energy": {"r²SCAN+rVV10": -1.683, "HSE06+D3(BJ)": -1.713}}, "agreement_between_methods": ["The barrier for hopping spans 0.143 eV among these 4 methods, or 27% of their mean size.", "The adsorption energy spans 0.256 eV among these 4 methods, or 15% of their mean size.", "They agree on the sign of each energy that more than one of them gives."], "rates_per_second": {"about": "At 25, 100, 250 and 400 °C, for crossing one copy of that saddle from the site that its barrier counts from, by transition-state theory with no tunnelling or recrossing. The prefactors haven't been checked against measurements, and an error of 0.1 eV in a barrier changes a rate 49-fold at 25 °C and 5.6-fold at 400 °C.", "hopping, in the easiest direction": {"prefactor": "6.2e12, 7.8e12, 1.1e13, 1.4e13 (assumed to be kT/h, so these rates may be tenfold off or more)", "r²SCAN+rVV10": "1.2e4, 8.6e5, 1.2e8, 2.0e9", "rev-vdW-DF2": "1.1e5, 4.9e6, 4.1e8, 5.1e9", "PBEsol": "4.1e2, 5.8e4, 1.7e7, 4.4e8", "HSE06": "5.8e3, 4.8e5, 7.8e7, 1.4e9", "fastest_over_slowest": "2.6e2, 85, 24, 12"}}, "routes_in_r²SCAN+rVV10": {"barrier for hopping, in the easiest direction": "Routes of this height span the whole plane. On the corrected potential one of them has 1 move, of 3.3 Å, and advances by (3.3, 0.0) Å."}, "sites_and_saddles_in_r²SCAN+rVV10": {"lowest site": {"place": "the site above W", "nearest_neighbours_A": "3 Se at 2.79, 1 W at 3.65", "height_over_the_clean_slab's_outermost_atom_A": 2.03, "most_displaced_atom_of_the_slab": "Se, by 0.05 Å", "adatom's_Bader_charge_e": 0.99, "adatom's_Hirshfeld_moment_muB": 1.53, "cell's_moment_muB": 3.0, "highest_filled_and_lowest_empty_level_at_the_sampled_k_points_from_the_vacuum_eV": {"r²SCAN+rVV10": [-3.51, -3.07], "HSE06+D3(BJ)": [-3.54, -2.88]}, "atoms_around_the_adatom_A": "Y 0.00 0.00 0.00; Se 1.68 0.97 -2.00; Se -1.69 0.97 -2.00; Se 0.00 -1.95 -2.00; W 0.00 0.00 -3.65; Se 3.30 -1.91 -2.02; Se -3.31 -1.91 -2.01; Se 0.00 3.82 -2.01"}, "saddle of the hop": {"energy_over_the_lowest_site_eV": 0.515, "place": "a hexagon's centre", "nearest_neighbours_A": "1 Se at 2.89, 1 Se at 2.90, 1 Se at 3.01", "height_over_the_clean_slab's_outermost_atom_A": 2.25, "most_displaced_atom_of_the_slab": "W, by 0.05 Å", "adatom's_Bader_charge_e": 0.84, "adatom's_Hirshfeld_moment_muB": 1.76, "cell's_moment_muB": 3.0, "highest_filled_and_lowest_empty_level_at_the_sampled_k_points_from_the_vacuum_eV": {"r²SCAN+rVV10": [-3.39, -3.11], "HSE06+D3(BJ)": [-3.36, -2.91]}, "adatom's_rough_share_of_the_motion_along_the_path": 0.86, "atoms_around_the_adatom_A": "Y 0.00 0.00 0.00; Se 1.49 -1.03 -2.26; Se -0.15 1.82 -2.26; Se -1.75 -1.01 -2.24; Se 3.17 1.83 -2.24; W 1.52 0.89 -3.92"}, "other site 1": {"energy_over_the_lowest_site_eV": 0.531, "place": "a hexagon's centre", "nearest_neighbours_A": "1 Se at 2.94, 2 Se at 2.97", "height_over_the_clean_slab's_outermost_atom_A": 2.28, "most_displaced_atom_of_the_slab": "Se, by 0.02 Å", "adatom's_Bader_charge_e": 0.84, "adatom's_Hirshfeld_moment_muB": 0.75, "cell's_moment_muB": 1.0, "highest_filled_and_lowest_empty_level_at_the_sampled_k_points_from_the_vacuum_eV": {"r²SCAN+rVV10": [-3.63, -3.21]}, "atoms_around_the_adatom_A": "Y 0.00 0.00 0.00; Se 0.00 1.89 -2.25; Se 1.66 -0.96 -2.26; Se -1.66 -0.96 -2.26; W 0.00 -1.92 -3.93; W 1.67 0.94 -3.94; W -1.67 0.94 -3.94; Se 3.30 1.89 -2.26; Se -3.30 1.89 -2.26"}}, "clean_surface": {"band_edges_on_a_Γ_centred_3x3_mesh_from_the_vacuum_eV": {"r²SCAN+rVV10": [-5.35, -3.64], "HSE06+D3(BJ)": [-5.48, -3.44]}, "the_same_at_the_k_points_of_the_adatom's_runs,_which_can_miss_the_edges": {"r²SCAN+rVV10": [-5.51, -3.41], "HSE06+D3(BJ)": [-5.66, -3.18]}}, "free_atom": {"moment_muB": {"r²SCAN+rVV10": 1.0, "rev-vdW-DF2": 1.0, "PBEsol": 1.0, "HSE06+D3(BJ)": 1.0}}, "notes_on_the_results": {"doubts": ["In rev-vdW-DF2 and PBEsol the spin differs between a site and its saddle. The barrier assumes that it changes freely, and a crossing of the two states elsewhere on the path could lie higher."]}, "run_times": ["r²SCAN+rVV10 scan of a sheet's lattice constant in the DFT code (3 atoms): 15 s on 8 vCPUs (AMD EPYC).", "r²SCAN+rVV10 relaxation of a clean slab (48 atoms): 190 s on 16 vCPUs (AMD EPYC).", "search for sites and paths on the learned potential PET-MAD-S v1.6.0 (49 atoms): 94 s on 8 vCPUs (AMD EPYC).", "r²SCAN+rVV10 single points that steer the search in the DFT code, 5 runs (49 atoms): 13 to 25 s each on one H100.", "search for sites and paths on the learned potential PET-MAD-S v1.6.0, corrected to the DFT points so far, 4 runs (49 atoms): 90 to 191 s each on 8 vCPUs (AMD EPYC, Intel Xeon).", "r²SCAN+rVV10 points that settle a minimum, and its search for lower states, in the DFT code, 2 runs (49 atoms): 44 to 148 s each on one H100.", "r²SCAN+rVV10 points that settle a saddle, and its search for lower states, in the DFT code (49 atoms): 119 s on one H100.", "r²SCAN+rVV10 single point of a clean slab, with the search for lower states, in the DFT code (48 atoms): 168 s on 16 vCPUs (AMD EPYC).", "r²SCAN+rVV10 states of a free atom in the DFT code (1 atoms): 132 s on 8 vCPUs (Intel Xeon).", "r²SCAN+rVV10 single point of a clean slab, for its band edges, in the DFT code (48 atoms): 8 s on one H200.", "r²SCAN+rVV10 single points for the adatom's vibrations in the DFT code (49 atoms): 24 s on one H100.", "r²SCAN+rVV10 single points (49 atoms): 21 s on one H100.", "rev-vdW-DF2 scan of a sheet's lattice constant in the DFT code (3 atoms): 22 s on 8 vCPUs (AMD EPYC).", "rev-vdW-DF2 relaxation of a clean slab, 2 runs (48 atoms): 28 to 226 s each on 16 vCPUs (Intel Xeon).", "rev-vdW-DF2 single point of a clean slab, with the search for lower states, in the DFT code (48 atoms): 161 s on 16 vCPUs (Intel Xeon).", "rev-vdW-DF2 states of a free atom in the DFT code (1 atoms): 65 s on 8 vCPUs (Intel Xeon).", "rev-vdW-DF2 points that settle a minimum, and its search for lower states, in the DFT code (49 atoms): 31 s on one H100.", "rev-vdW-DF2 points that settle a saddle, and its search for lower states, in the DFT code (49 atoms): 123 s on one H100.", "PBEsol scan of a sheet's lattice constant in the DFT code (3 atoms): 18 s on 8 vCPUs (AMD EPYC).", "PBEsol relaxation of a clean slab, 2 runs (48 atoms): 20 to 72 s each on 16 vCPUs (AMD EPYC, Intel Xeon).", "PBEsol single point of a clean slab, with the search for lower states, in the DFT code (48 atoms): 121 s on 16 vCPUs (Intel Xeon).", "PBEsol states of a free atom in the DFT code (1 atoms): 35 s on 8 vCPUs (Intel Xeon).", "PBEsol points that settle a minimum, and its search for lower states, in the DFT code (49 atoms): 71 s on one H100.", "PBEsol points that settle a saddle, and its search for lower states, in the DFT code (49 atoms): 70 s on one H100.", "HSE06+D3(BJ) single point of a clean slab, with the search for lower states, in the DFT code (48 atoms): 1,375 s on 32 vCPUs (AMD EPYC 9755).", "HSE06+D3(BJ) states of a free atom in the DFT code (1 atoms): 163 s on 8 vCPUs (Intel Xeon).", "HSE06+D3(BJ) single point of a clean slab, for its band edges, in the DFT code (48 atoms): 103 s on 32 vCPUs (AMD EPYC 9755).", "HSE06+D3(BJ) single points, with the search for lower states, in the DFT code (49 atoms): 102 s on one H100."]}